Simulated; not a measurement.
{"formula": "Cu2.667Ag0.333AsS4", "space_group": "Pmn2_1", "property": "random alloy", "of": {"alloy": "(Cu1-xAgx)3AsS4", "x": 0.111}, "method": {"name": "r²SCAN on a special quasirandom cell of 96 atoms, at 0 K and without the entropy of mixing; the gap is HSE06's without spin–orbit coupling, self-consistent on one k-point, plus what a dense mesh adds in the end members, and with degenerate band edges averaged", "program": "The DFT code, and icet 4.0 for the arrangement", "known_error": "In our tests on 80 compounds of Cu or Ag, HSE06 missed the measured gap by 0.35 eV on average, and was usually too narrow."}, "notes": ["A point with no name holds a band edge of an end member, and in the alloy may lie on a valley's slope.", "In our tests two codes' mixing energies differed by up to 1.3 meV per atom, which here would be 0.04 eV in the interaction parameter.", "The cell holds only 4 Ag atoms, so it is a rough stand-in for a random alloy, above all for the bowing.", "The distances are means over each shared site's 4 nearest atoms.", "Ag is spread evenly over 2 kinds of site, though real atoms may prefer one.", "Coordinates of k are in the reciprocal axes of the conventional cell."], "structure": {"cell": {"a": 7.428, "b": 6.469, "c": 6.177}, "sites": [[{"Cu": 0.889, "Ag": 0.111}, "2a", 0, 0.1584, 0], [{"Cu": 0.889, "Ag": 0.111}, "4b", 0.2487, 0.328, 0.5063], ["As", "2a", 0, 0.8295, 0.4991], ["S", "2a", 0, 0.1529, 0.3725], ["S", "2a", 0, 0.8271, 0.8619], ["S", "4b", 0.2473, 0.6639, 0.378]], "relaxed_in": "r²SCAN", "starting_structure": "one between the relaxed Cu3AsS4 and Ag3AsS4, both begun in the structure of Cu3AsS4, which is a measured one from the Crystallography Open Database"}, "values": {"band_gap_eV": 0.95, "band_gap_with_spin_orbit_eV": null, "gap_type": "direct", "valence_top_at": "Γ", "conduction_bottom_at": "Γ", "gaps_to_the_conduction_edge_at_other_points_eV": {"near k = (0, 0, 0.34)": 1.06, "zone-boundary point k = (0, 0, 0.5)": 1.16, "near k = (0, 0.5, 0.25)": 1.19, "zone-boundary point k = (0, 0.5, 0)": 1.39}, "bowing_at_this_x_eV": 0.62, "end_members_gaps_in_this_structure_eV": {"Cu3AsS4": 0.94, "Ag3AsS4": 1.57}, "mixing_energy_meV_per_atom": 7.9, "interaction_parameter_eV_per_shared_site": 0.212, "formation_energy_eV_per_atom": -0.261, "density_g_per_cm3": 4.57, "volume_Å3_per_atom": 18.55, "volume_above_vegards_law_percent": 0.0, "mean_nearest_neighbour_distances_Å": {"Cu–S": 2.29, "Ag–S": 2.49}}, "ground_state": {"method": "r²SCAN", "program": "dft", "energy_above_hull_meV_per_atom": 32}, "notes_on_the_results": {"notes": ["The gap with spin–orbit coupling has no value, since an end member's gap in r²SCAN is too narrow for the coupling's change to be told. Taken as it stands, the coupling's change of −0.01 eV would give 0.94 eV.", "Among measured and predicted phases the hull is of Cu9As4S12 (R3), AgS2 (Pa-3), CuS (R-3m) and Ag2S (Cmcm), and lies 24 meV per atom below the end members in this structure, from which the mixing energy is taken.", "The structure is the supercell's average, in Cu3AsS4's symmetry, and the atoms lie up to 0.23 Å from its sites. A learned potential took the relaxation's first steps, and DFT finished it.", "The formation energy is relative to fcc Cu, fcc Ag, black As (not its usual form) and orthorhombic S₈.", "The CuS on the hull lies 8 meV per atom below a measured form, which is in space group P6_3/mmc (COD 9009723)."]}, "run_times": {"this_property": ["The learned potential PET-MAD, first guess at the structure, which DFT may not use, 2 runs (16 atoms): 10 to 11 s each on 4 vCPUs.", "r²SCAN single point, 5 runs (16 atoms): from 17 s (48 k-points, light settings) to 48 s (192 k-points) on 4 vCPUs (AMD EPYC), summing to 2.6 min.", "r²SCAN relaxation (16 atoms, 72 k-points, 5 steps): 14 s on 16 vCPUs (AMD EPYC).", "r²SCAN single point with band energies (16 atoms, 96 k-points, bands at 95 k-points): 19 s on 16 vCPUs (AMD EPYC).", "r²SCAN single point with band energies (16 atoms, 96 k-points, bands at 4 k-points): 24 s on 4 vCPUs (AMD EPYC).", "r²SCAN single point, 7 runs (16 atoms): from 34 s (48 k-points) to 57 s (128 k-points) on 4 vCPUs (Intel Xeon), summing to 5.4 min.", "r²SCAN relaxation, 3 runs: from 8 s (16 atoms, 48 k-points, 7 steps) to 2.0 min (96 atoms, 2×2×2 k-mesh, 4 steps) on 16 vCPUs, summing to 2.7 min.", "r²SCAN single point with band energies, 2 runs: 18 s (96 atoms, 1 k-point, bands at 5 k-points) and 39 s (16 atoms, 72 k-points, bands at 93 k-points) on 16 vCPUs.", "r²SCAN single point with band energies, 3 runs (16 atoms): from 13 s (6 k-points, bands at 5 k-points) to 25 s (72 k-points, bands at 4 k-points) on 4 vCPUs (Intel Xeon), summing to 57 s.", "The learned potential PET-MAD, relaxations of the shaken end members, with the choice of their supercell (96 atoms): 63 s on 4 vCPUs (Intel Xeon).", "HSE06 single point with band energies, 4 runs (16 atoms, bands at 5 k-points): from 47 s (54 k-points) to 60 s (6 k-points) on 16 vCPUs (Intel Xeon), summing to 3.5 min.", "icet and the learned potential PET-MAD, search for a special quasirandom structure, and its relaxation to start DFT from (96 atoms): 1.8 min on 4 vCPUs (Intel Xeon).", "r²SCAN+SOC single point with band energies (16 atoms, 6 k-points, bands at 5 k-points): 43 s on 4 vCPUs (Intel Xeon).", "r²SCAN+SOC single point with band energies (16 atoms, 6 k-points, bands at 5 k-points): 19 s on 16 vCPUs (Intel Xeon).", "HSE06 single point with unfolded bands (96 atoms, 1 k-point, bands at 5 k-points): 1.9 h on 16 vCPUs (Intel Xeon).", "Together these used 34 vCPU-hours.", "Its runs, timed or not, include those on its pure end members."]}}